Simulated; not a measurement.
{"formula": "Ba5HfN4F2", "space_group": "Amm2", "property": "Bader charges", "method": {"name": "r²SCAN, with Bader's analysis of the density", "program": "our DFT code", "known_error": "In our tests on over 100 crystals, our DFT code's and VASP's mean charges of an element differed by 0.01 e in the median, and by about 0.3 e at most, in perchlorates, where our DFT code's match a calculation with all the electrons."}, "notes": ["A Bader charge is not an oxidation state: in a salt it's usually smaller, and in an alloy it also counts how the atoms share the space.", "Our own script averages the atoms' charges, and gives any maximum of the density on a bond between two like atoms of a non-metal or metalloid to those atoms.", "The values leave out spin–orbit coupling.", "The remaining notes are on the crystal's structure and ground state.", "The gap in r²SCAN is typically 20 to 30% too narrow, by our tests."], "values": {"mean_charges_e": {"Ba": 1.38, "Hf": 2.2, "N": -1.84, "F": -0.88}, "mean_basin_volumes_Å3": {"Ba": 27.1, "Hf": 13.8, "N": 20.6, "F": 16.2}}, "structure": {"cell": {"a": 7.793, "b": 10.548, "c": 6.421}, "sites": [["Ba", "2a", 0, 0, 0], ["Ba", "8f", 0.2791, 0.1803, 0.4905], ["Hf", "2b", 0.5, 0, 0.0134], ["N", "4c", 0.2825, 0, 0.2024], ["N", "4e", 0.5, 0.1596, 0.8236], ["F", "4d", 0, 0.2124, 0.7636]], "relaxed_in": "r²SCAN", "starting_structure": "a calculated one from the Alexandria database"}, "ground_state": {"method": "r²SCAN", "program": "our DFT code", "energy_above_hull_meV_per_atom": 36, "magnetic_order": "none"}, "run_times": {"this_property": ["Our DFT code, r²SCAN single point with Bader charges (12 atoms, 144 k-points): 39 s on 4 vCPUs (AMD EPYC)."]}}